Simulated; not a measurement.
{"material": "amorphous SiO₂/largely crystalline HfO₂ with an oxide layer of 75% Po and 25% Ra", "family": "dipole layers between amorphous silica and largely crystalline hafnia", "design": {"dopant": "Ra", "codopant": "Po", "share": 75}, "added_cations_1e14_per_cm2": {"Po": 5.44, "Ra": 1.81}, "method": "Learned potentials made this structure. NEP89 quenched the two films, and PET-MAD relaxed them, and then, with every mass set to 25 u, melted the middle of the stack at 5000 K, held it at 3200 K for 4.5 ps, cooled it to 1400 K in 9 ps and then to 100 K, and relaxed it. r²SCAN at 500 eV (PAW, Γ point, dipole correction) then relaxed it for up to 12 steps, towards 0.12 eV/Å. Atoms tagged 0 stayed where the potentials put them, and those tagged 2 moved as one body. The undoped stacks' and crystalline oxides' values were calculated beforehand in the DFT code, with the same PAW files. A threshold shift is the vacuum step of a blank, which is the same stack with a layer of HfO₂, less this stack's.", "check_against_measurements": "This method missed its check: for six elements, differences between mean shifts were 0.32 V off, where 0.25 was allowed and predicting no change gives 0.44. That supports a large change's direction, and not its size. The other quantities are unchecked. No measured shift was compared for Po. No measured shift was compared for Ra.", "limits": "There is no silicon channel, gate metal or fixed charge, and the layer was put at the interface by hand. The potentials have no explicit long-range electrostatics. PET-MAD's energies favour large dipoles more than r²SCAN's do, so it probably exaggerates differences between layers. The slab's free faces can set its gap. The melt's height is fixed by an assumed volume for each oxide, which the added thickness mostly repeats.", "note": "This is one small glass. Its step scatters from glass to glass by 0.6 to 1.2 V, depending on the layer, so only the mean of many is a prediction. A state's shares are as the DFT code divides it among the atoms, and another division would give other shares.", "zero_of_the_shifts": "The blank only adds HfO₂ to HfO₂, which should shift nothing, yet its vacuum step lies 0.26 ± 0.05 V from that of the stack with no layer, for an unknown cause. So the zero of these shifts is unsure by about that much, and those from the blank were mostly more negative than the measured ones.", "threshold_shift_of_all_cells_V": {"mean": -1.266, "standard_error": 0.074, "cells": 126, "mean_from_the_stack_with_no_layer": -0.997}, "r2SCAN": {"vacuum_step_hafnia_less_silica_eV": -0.957, "slab_gap_eV": 3.018, "highest_filled_state_shares": {"Si": 0.0, "O": 0.95, "Hf": 0.05, "Po": 0.0, "Ra": 0.0}, "lowest_empty_state_shares": {"Si": 0.01, "O": 0.5, "Hf": 0.04, "Po": 0.45, "Ra": 0.0}, "threshold_shift_V": -1.065, "largest_force_left_eV_per_angstrom": 0.383, "dopants": {"Po": {"effective_coordination_number": 3.86, "oxygen_bond_angstrom": 2.096, "share_of_its_oxygens_on_Si": 0.32, "share_of_its_oxygens_on_Hf": 0.68}, "Ra": {"effective_coordination_number": 6.08, "oxygen_bond_angstrom": 2.795, "share_of_its_oxygens_on_Si": 0.07, "share_of_its_oxygens_on_Hf": 0.93}}, "Si_O_Si_bridges": 43, "oxygens_on_one_Si": 10, "O_O_bonds": 0}, "structure_from_the_learned_potentials": {"cell_angstrom": [10.5, 10.5, 30.0], "elements": "Si O Si O Si O Si Si O O O Si O Si O O O Si O O O O Si O Si O O O O Si O O O O O O Si Si Si Si Si O O O O O Si O O O O O O O O O Si O O O Si Si O O O Si O Si O O Si Si O O Hf Hf O O Hf O Hf O O O O Hf Hf O Hf O Hf O O Hf O O O O O Hf O Hf O O O O Hf O O O O Hf O O Hf O O Hf Hf O O Hf O Hf Hf O Hf O O O Hf O O O Hf O O O O O O Hf Hf O Po O O O O O O Ra O Po O O Po Po O O O Po O Po O Ra", "tags": "0101000011111101111111011001100100101110100001111000001000010100110100101212211221211221122211122111212111112212111122111222121212212212221212221111111111111111111111", "positions_angstrom": [[3.743, 9.258, 7.399], [5.194, 3.788, 11.157], [0.996, 9.025, 6.557], [2.908, 3.036, 10.279], [5.669, 6.847, 7.565], [3.729, 0.395, 7.612], [1.188, 6.043, 6.238], [9.689, 3.949, 6.006], [0.389, 7.046, 12.557], [3.038, 0.254, 12.377], [4.844, 1.134, 10.777], [8.705, 1.247, 9.449], [1.368, 7.256, 10.178], [8.918, 4.014, 10.953], [6.398, 7.084, 8.99], [3.283, 6.965, 16.889], [1.989, 1.292, 19.82], [4.532, 7.609, 12.503], [10.276, 4.462, 10.123], [8.804, 10.403, 10.336], [6.742, 4.26, 13.188], [2.588, 2.809, 12.946], [3.985, 4.706, 6.359], [9.2, 3.937, 12.57], [1.953, 3.253, 11.552], [5.349, 4.508, 5.433], [6.988, 3.467, 7.267], [8.617, 2.526, 10.425], [0.97, 1.91, 11.328], [10.188, 5.199, 8.672], [9.614, 4.097, 7.634], [7.972, 7.692, 10.989], [8.946, 6.193, 8.956], [3.477, 3.138, 6.598], [1.72, 4.893, 11.648], [4.702, 2.614, 8.679], [5.402, 4.767, 12.456], [8.058, 3.533, 13.708], [4.47, 2.643, 10.265], [4.295, 1.884, 7.295], [4.61, 0.098, 12.003], [2.595, 9.152, 6.25], [4.532, 5.652, 7.61], [8.241, 4.316, 5.301], [0.747, 9.041, 8.168], [1.417, 9.862, 10.538], [1.638, 6.529, 11.646], [5.488, 6.361, 12.019], [2.606, 10.019, 15.606], [8.18, 1.117, 6.263], [0.695, 7.567, 5.891], [9.844, 1.242, 8.272], [0.072, 10.287, 6.069], [0.232, 5.026, 5.42], [0.525, 10.417, 12.982], [2.716, 5.594, 5.834], [6.854, 4.629, 6.116], [5.634, 1.477, 6.482], [7.288, 1.22, 8.674], [6.96, 0.054, 15.377], [9.772, 1.103, 6.621], [7.113, 0.504, 13.836], [5.046, 8.304, 7.062], [3.22, 8.6, 8.792], [7.672, 5.057, 10.674], [7.676, 6.522, 9.894], [6.85, 6.189, 6.625], [1.713, 8.678, 9.44], [0.929, 5.877, 7.849], [10.278, 2.436, 5.822], [1.533, 0.432, 11.798], [7.044, 1.832, 7.178], [7.937, 9.739, 13.119], [3.029, 3.004, 22.686], [8.67, 3.087, 20.364], [1.78, 6.496, 24.273], [5.883, 4.75, 24.696], [9.388, 8.207, 21.081], [3.146, 10.117, 20.53], [0.633, 4.746, 24.699], [1.78, 2.998, 24.272], [6.908, 7.846, 20.474], [8.278, 2.997, 22.687], [8.933, 9.856, 18.994], [8.39, 4.052, 15.204], [9.692, 8.246, 23.168], [7.03, 2.998, 24.273], [3.01, 7.186, 12.174], [5.707, 4.258, 19.631], [0.636, 8.246, 24.693], [4.442, 8.25, 23.168], [5.557, 10.0, 22.883], [6.17, 10.079, 19.606], [8.064, 5.266, 16.821], [4.223, 4.565, 21.039], [0.635, 1.248, 24.696], [8.277, 6.501, 22.686], [3.863, 3.897, 16.32], [8.556, 6.822, 18.471], [2.298, 8.62, 17.077], [3.076, 4.751, 24.645], [8.449, 6.451, 20.53], [0.306, 6.494, 22.883], [6.395, 4.4, 17.664], [4.178, 8.356, 20.934], [0.715, 10.331, 17.488], [7.848, 9.69, 20.644], [5.886, 8.483, 17.171], [0.308, 2.998, 22.882], [3.027, 9.997, 22.685], [4.265, 2.99, 18.957], [9.693, 4.746, 23.17], [7.253, 4.868, 20.69], [10.241, 5.439, 16.644], [0.224, 0.315, 19.482], [1.324, 9.41, 20.414], [8.327, 1.252, 24.644], [1.779, 9.996, 24.27], [4.685, 5.551, 16.936], [4.188, 1.282, 21.101], [4.67, 7.895, 14.107], [9.693, 1.249, 23.169], [5.885, 1.248, 24.698], [7.029, 6.499, 24.272], [3.033, 2.923, 20.462], [3.077, 8.248, 24.643], [5.339, 8.228, 19.198], [3.077, 1.25, 24.638], [1.756, 5.414, 14.69], [8.324, 4.749, 24.641], [4.442, 4.749, 23.169], [9.742, 4.862, 21.037], [8.328, 8.249, 24.645], [8.277, 10.0, 22.687], [2.837, 3.82, 14.614], [5.556, 2.999, 22.884], [3.028, 6.499, 22.686], [5.886, 8.251, 24.695], [3.549, 9.341, 18.583], [0.304, 9.997, 22.883], [6.944, 2.536, 19.68], [4.445, 1.248, 23.167], [7.031, 9.998, 24.274], [5.556, 6.5, 22.881], [9.5, 8.357, 17.386], [4.287, 4.694, 13.596], [8.475, 7.108, 15.838], [4.999, 6.172, 18.902], [4.891, 9.011, 11.711], [10.076, 2.195, 19.016], [9.005, 4.217, 18.427], [1.832, 6.637, 20.371], [0.612, 8.065, 15.594], [0.424, 3.68, 17.791], [5.626, 0.583, 13.181], [1.533, 2.3, 15.48], [10.489, 6.33, 14.657], [9.31, 9.061, 11.751], [0.775, 7.761, 18.204], [7.917, 1.904, 13.688], [1.634, 4.164, 19.391], [0.851, 0.429, 15.27], [9.311, 1.083, 21.018], [6.453, 8.126, 15.247], [6.21, 6.099, 15.789], [5.738, 1.257, 17.565]]}, "structure_after_r2SCAN": {"cell_angstrom": [10.5, 10.5, 30.0], "elements": "Si O Si O Si O Si Si O O O Si O Si O O O Si O O O O Si O Si O O O O Si O O O O O O Si Si Si Si Si O O O O O Si O O O O O O O O O Si O O O Si Si O O O Si O Si O O Si Si O O Hf Hf O O Hf O Hf O O O O Hf Hf O Hf O Hf O O Hf O O O O O Hf O Hf O O O O Hf O O O O Hf O O Hf O O Hf Hf O O Hf O Hf Hf O Hf O O O Hf O O O Hf O O O O O O Hf Hf O Po O O O O O O Ra O Po O O Po Po O O O Po O Po O Ra", "tags": "0101000011111101111111011001100100101110100001111000001000010100110100101212211221211221122211122111212111112212111122111222121212212212221212221111111111111111111111", "positions_angstrom": [[3.743, 9.258, 7.399], [5.528, 3.654, 11.086], [0.996, 9.025, 6.557], [3.113, 3.071, 10.564], [5.669, 6.847, 7.565], [3.729, 0.395, 7.612], [1.188, 6.043, 6.238], [9.689, 3.949, 6.006], [0.354, 7.024, 12.523], [3.033, 0.297, 12.27], [4.942, 1.04, 10.717], [8.709, 1.269, 9.444], [1.352, 7.201, 10.137], [8.908, 4.034, 10.944], [6.398, 7.084, 8.99], [3.288, 6.949, 16.684], [1.877, 1.2, 19.63], [4.493, 7.54, 12.459], [10.276, 4.463, 10.12], [8.865, 10.457, 10.36], [6.736, 4.351, 13.292], [2.041, 2.668, 13.103], [3.985, 4.706, 6.359], [9.177, 3.906, 12.559], [1.879, 3.211, 11.584], [5.349, 4.508, 5.433], [6.988, 3.467, 7.267], [8.588, 2.563, 10.393], [1.006, 1.875, 11.049], [10.188, 5.199, 8.672], [9.614, 4.097, 7.634], [7.994, 7.749, 10.956], [8.946, 6.193, 8.956], [3.477, 3.138, 6.598], [1.663, 4.855, 11.659], [4.702, 2.614, 8.679], [5.44, 4.674, 12.373], [8.044, 3.534, 13.709], [4.617, 2.58, 10.284], [4.295, 1.884, 7.295], [4.606, 0.033, 11.946], [2.595, 9.152, 6.25], [4.532, 5.652, 7.61], [8.241, 4.316, 5.301], [0.747, 9.041, 8.168], [1.389, 9.778, 10.533], [1.591, 6.491, 11.62], [5.424, 6.276, 11.967], [2.666, 10.082, 15.608], [8.18, 1.117, 6.263], [0.695, 7.567, 5.891], [9.844, 1.242, 8.272], [0.072, 10.287, 6.069], [0.232, 5.026, 5.42], [0.462, 10.484, 12.856], [2.716, 5.594, 5.834], [6.854, 4.629, 6.116], [5.634, 1.477, 6.482], [7.288, 1.22, 8.674], [6.939, 0.016, 15.356], [9.772, 1.103, 6.621], [7.082, 0.477, 13.826], [5.046, 8.304, 7.062], [3.22, 8.6, 8.792], [7.702, 5.121, 10.722], [7.689, 6.564, 9.901], [6.85, 6.189, 6.625], [1.709, 8.631, 9.424], [0.929, 5.877, 7.849], [10.278, 2.436, 5.822], [1.509, 0.442, 11.702], [7.044, 1.832, 7.178], [7.948, 9.757, 13.1], [2.881, 2.848, 22.601], [8.502, 2.981, 20.28], [1.632, 6.339, 24.188], [5.735, 4.594, 24.612], [9.278, 8.027, 20.976], [2.963, 9.999, 20.449], [0.486, 4.59, 24.614], [1.633, 2.842, 24.188], [6.791, 7.692, 20.398], [8.13, 2.841, 22.602], [8.874, 9.695, 18.876], [8.481, 4.032, 15.185], [9.544, 8.09, 23.084], [6.882, 2.842, 24.188], [2.966, 7.133, 12.153], [5.575, 4.161, 19.538], [0.488, 8.09, 24.608], [4.295, 8.094, 23.083], [5.409, 9.843, 22.798], [6.106, 9.943, 19.552], [8.005, 5.292, 16.748], [4.099, 4.423, 20.958], [0.488, 1.092, 24.611], [8.129, 6.345, 22.601], [3.954, 3.863, 16.183], [8.396, 6.817, 18.352], [2.265, 8.535, 16.936], [2.928, 4.595, 24.56], [8.323, 6.293, 20.446], [0.158, 6.338, 22.798], [6.359, 4.445, 17.615], [4.031, 8.253, 20.844], [0.54, 10.333, 17.297], [7.769, 9.525, 20.557], [5.808, 8.424, 17.108], [0.16, 2.842, 22.798], [2.879, 9.841, 22.6], [4.145, 2.902, 18.855], [9.545, 4.59, 23.085], [7.119, 4.714, 20.635], [10.185, 5.546, 16.658], [0.09, 0.295, 19.365], [1.125, 9.364, 20.323], [8.179, 1.095, 24.559], [1.631, 9.84, 24.185], [4.685, 5.53, 16.848], [4.026, 1.144, 21.004], [4.67, 7.832, 14.043], [9.545, 1.092, 23.084], [5.737, 1.092, 24.613], [6.881, 6.343, 24.187], [2.927, 2.804, 20.364], [2.93, 8.092, 24.558], [5.218, 8.13, 19.167], [2.929, 1.094, 24.553], [1.76, 5.387, 14.759], [8.176, 4.593, 24.556], [4.295, 4.593, 23.084], [9.617, 4.722, 20.955], [8.18, 8.093, 24.56], [8.129, 9.844, 22.602], [2.784, 3.774, 14.598], [5.409, 2.842, 22.799], [2.88, 6.342, 22.601], [5.738, 8.095, 24.611], [3.439, 9.244, 18.508], [0.156, 9.841, 22.798], [6.821, 2.446, 19.525], [4.297, 1.092, 23.082], [6.883, 9.842, 24.189], [5.408, 6.344, 22.797], [9.467, 8.286, 17.327], [4.166, 4.395, 13.305], [8.439, 7.117, 15.645], [4.842, 6.093, 18.832], [4.837, 8.943, 11.658], [9.904, 2.148, 18.862], [8.893, 4.259, 18.402], [1.67, 6.538, 20.341], [0.65, 8.083, 15.444], [0.293, 3.681, 17.772], [5.586, 0.498, 13.164], [1.599, 2.327, 15.758], [10.499, 6.322, 14.643], [9.332, 9.118, 11.767], [0.765, 7.75, 18.101], [7.812, 1.919, 13.676], [1.513, 4.065, 19.333], [0.933, 0.503, 15.29], [9.191, 0.934, 20.89], [6.412, 8.117, 15.213], [6.198, 6.079, 15.69], [5.522, 1.09, 17.484]]}, "run_times": ["melt and quench of 2 cells with the learned potential PET-MAD, 64 runs (166 atoms): 2,063 to 6,003 s each on 4 vCPUs (AMD EPYC, Intel Xeon).", "r²SCAN relaxation, 128 runs (166 atoms): 557 to 3,109 s each on 16 vCPUs (AMD EPYC, Intel Xeon).", "HSE06 single point, 4 runs (166 atoms): 847 to 1,569 s each on 16 vCPUs (AMD EPYC, Intel Xeon)."]}